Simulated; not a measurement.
{"material": "amorphous SiO₂/largely crystalline HfO₂ with an oxide layer of 75% Sn and 25% Ca", "family": "dipole layers between amorphous silica and largely crystalline hafnia", "design": {"dopant": "Ca", "codopant": "Sn", "share": 75}, "added_cations_1e14_per_cm2": {"Ca": 1.81, "Sn": 5.44}, "method": "Learned potentials made this structure. NEP89 quenched the two films, and PET-MAD relaxed them, and then, with every mass set to 25 u, melted the middle of the stack at 5000 K, held it at 3200 K for 4.5 ps, cooled it to 1400 K in 9 ps and then to 100 K, and relaxed it. r²SCAN at 500 eV (PAW, Γ point, dipole correction) then relaxed it for up to 12 steps, towards 0.12 eV/Å. Atoms tagged 0 stayed where the potentials put them, and those tagged 2 moved as one body. The undoped stacks' and crystalline oxides' values were calculated beforehand in the DFT code, with the same PAW files. A threshold shift is the vacuum step of a blank, which is the same stack with a layer of HfO₂, less this stack's.", "check_against_measurements": "This method missed its check: for six elements, differences between mean shifts were 0.32 V off, where 0.25 was allowed and predicting no change gives 0.44. That supports a large change's direction, and not its size. The other quantities are unchecked. No measured shift was compared for Ca. No measured shift was compared for Sn.", "limits": "There is no silicon channel, gate metal or fixed charge, and the layer was put at the interface by hand. The potentials have no explicit long-range electrostatics. PET-MAD's energies favour large dipoles more than r²SCAN's do, so it probably exaggerates differences between layers. The slab's free faces can set its gap. The melt's height is fixed by an assumed volume for each oxide, which the added thickness mostly repeats.", "note": "This is one small glass. Its step scatters from glass to glass by 0.6 to 1.2 V, depending on the layer, so only the mean of many is a prediction. A state's shares are as the DFT code divides it among the atoms, and another division would give other shares.", "zero_of_the_shifts": "The blank only adds HfO₂ to HfO₂, which should shift nothing, yet its vacuum step lies 0.26 ± 0.05 V from that of the stack with no layer, for an unknown cause. So the zero of these shifts is unsure by about that much, and those from the blank were mostly more negative than the measured ones. This layer's mean shift is negative from the blank and positive from the stack with no layer, so the calculation doesn't show which way it moves a threshold.", "threshold_shift_of_all_cells_V": {"mean": -0.205, "standard_error": 0.081, "cells": 120, "mean_from_the_stack_with_no_layer": 0.043}, "r2SCAN": {"vacuum_step_hafnia_less_silica_eV": -0.632, "slab_gap_eV": 2.665, "highest_filled_state_shares": {"O": 0.96, "Si": 0.0, "Hf": 0.04, "Sn": 0.0, "Ca": 0.0}, "lowest_empty_state_shares": {"O": 0.59, "Si": 0.02, "Hf": 0.03, "Sn": 0.35, "Ca": 0.01}, "threshold_shift_V": -0.336, "largest_force_left_eV_per_angstrom": 0.96, "dopants": {"Ca": {"effective_coordination_number": 5.23, "oxygen_bond_angstrom": 2.341, "share_of_its_oxygens_on_Si": 0.11, "share_of_its_oxygens_on_Hf": 0.89}, "Sn": {"effective_coordination_number": 4.81, "oxygen_bond_angstrom": 2.024, "share_of_its_oxygens_on_Si": 0.23, "share_of_its_oxygens_on_Hf": 0.64}}, "Si_O_Si_bridges": 45, "oxygens_on_one_Si": 6, "O_O_bonds": 0}, "structure_from_the_learned_potentials": {"cell_angstrom": [10.5, 10.5, 29.0], "elements": "O O O Si O O Si O O Si Si Si O O Si Si O Si O Si O Si Si Si O O Si O Si O O O Si Si O O Si O O Si O O Si O O O O O O O O O O Si O Si Si O O Si O O O O O O O O Si O O O O Hf Hf O O O O O O O O Hf Hf O O Hf O O O Hf O O O O Hf Hf O O O O Hf O Hf O O O Hf O Hf Hf O O O O O Hf Hf Hf O O O Hf Hf O O Hf O Hf O O O Hf O Hf O O O O Hf O Hf O Sn O O O O O Sn O Sn O O O O Sn Ca Sn Sn O O Ca O O", "tags": "0110111100111100010000100000110111010111101111010000110011100111100010102121122122212112121111111122221112222122121112211221221112222211211222111111111111111111111111", "positions_angstrom": [[9.99, 1.163, 5.376], [6.95, 1.068, 11.02], [0.123, 7.717, 17.824], [6.334, 0.602, 7.166], [10.279, 8.188, 9.353], [6.762, 6.832, 12.478], [6.847, 6.351, 14.09], [1.634, 9.493, 11.529], [8.33, 4.993, 7.869], [7.31, 4.896, 9.133], [10.435, 1.746, 9.235], [4.221, 8.781, 9.741], [8.917, 1.449, 9.63], [0.422, 2.886, 10.267], [10.016, 8.405, 7.757], [2.273, 7.023, 6.986], [2.165, 5.665, 6.088], [7.569, 7.24, 11.138], [5.89, 4.426, 8.452], [10.462, 2.546, 6.165], [2.137, 4.033, 8.158], [7.879, 7.685, 5.943], [2.312, 4.444, 12.221], [8.198, 4.75, 6.252], [9.816, 9.944, 7.256], [5.176, 10.099, 6.614], [4.969, 8.501, 6.836], [7.59, 0.715, 6.148], [8.037, 2.234, 10.741], [7.079, 6.295, 9.893], [8.616, 7.689, 7.38], [2.808, 0.478, 13.744], [0.034, 2.866, 11.857], [10.461, 6.938, 10.384], [2.608, 6.528, 8.511], [7.619, 3.688, 10.176], [9.007, 10.452, 5.931], [0.68, 4.266, 12.33], [2.696, 4.829, 10.68], [6.735, 10.19, 10.138], [2.909, 1.116, 11.056], [3.49, 7.952, 6.392], [2.333, 8.066, 11.889], [9.144, 6.841, 11.298], [7.755, 7.527, 14.745], [0.845, 1.668, 12.565], [8.546, 9.016, 5.179], [1.174, 7.03, 11.47], [6.987, 0.029, 8.531], [0.841, 7.789, 7.035], [8.214, 6.169, 5.409], [1.482, 3.083, 5.805], [3.68, 7.844, 10.991], [2.479, 1.553, 12.581], [6.249, 7.796, 6.098], [5.566, 3.624, 7.053], [1.966, 5.207, 9.271], [7.493, 8.826, 10.665], [0.816, 0.44, 9.453], [2.477, 4.132, 6.573], [10.492, 2.224, 7.748], [7.571, 4.867, 14.165], [5.184, 9.868, 10.42], [2.922, 9.602, 9.222], [0.232, 7.818, 14.972], [5.664, 2.043, 7.366], [4.088, 3.887, 6.425], [4.992, 8.235, 8.425], [2.075, 10.463, 10.291], [6.736, 4.058, 6.005], [0.394, 5.618, 9.528], [9.41, 3.754, 5.822], [3.928, 0.625, 21.807], [9.307, 0.538, 19.722], [2.516, 5.882, 22.292], [5.35, 5.864, 19.931], [2.81, 9.468, 20.132], [9.137, 2.383, 23.772], [9.138, 9.379, 23.773], [2.786, 5.837, 20.063], [1.401, 0.632, 22.007], [6.652, 4.134, 22.007], [1.079, 9.383, 23.818], [6.843, 5.883, 18.43], [10.432, 0.632, 23.399], [0.295, 4.299, 18.059], [5.441, 7.349, 17.892], [2.517, 9.382, 22.292], [10.471, 0.199, 17.981], [9.138, 5.884, 23.774], [8.088, 9.391, 20.193], [9.502, 4.173, 19.687], [5.549, 4.182, 17.966], [8.055, 2.344, 20.214], [8.048, 5.95, 20.105], [2.407, 6.032, 16.264], [4.257, 7.626, 19.645], [6.755, 2.454, 18.586], [9.18, 7.626, 21.814], [3.887, 9.38, 23.765], [9.18, 0.627, 21.816], [1.078, 2.383, 23.82], [1.502, 9.358, 18.471], [8.363, 9.671, 16.45], [1.572, 5.898, 18.343], [6.653, 0.634, 22.006], [3.927, 4.129, 21.809], [1.399, 4.132, 22.004], [5.18, 7.632, 23.394], [0.082, 6.011, 19.83], [7.768, 9.383, 22.299], [2.515, 2.383, 22.291], [5.33, 0.975, 17.975], [6.326, 2.382, 23.82], [2.819, 4.125, 18.107], [8.441, 5.872, 16.789], [0.149, 9.301, 19.983], [5.18, 0.631, 23.392], [10.432, 4.131, 23.398], [1.426, 2.535, 18.169], [2.8, 2.39, 20.109], [1.402, 7.631, 22.006], [6.653, 7.634, 22.008], [4.16, 4.151, 19.671], [5.18, 4.132, 23.393], [6.327, 5.882, 23.821], [7.823, 0.715, 18.301], [6.615, 9.522, 17.88], [5.308, 9.413, 19.523], [7.767, 2.383, 22.298], [3.885, 2.38, 23.762], [3.887, 5.883, 23.763], [1.08, 5.881, 23.818], [10.432, 7.631, 23.398], [2.709, 0.662, 18.151], [9.363, 7.704, 19.693], [3.929, 7.628, 21.807], [5.348, 2.454, 20.018], [2.445, 8.108, 13.533], [9.177, 4.13, 21.816], [7.767, 5.883, 22.3], [6.327, 9.384, 23.82], [4.114, 0.715, 19.715], [8.012, 4.052, 18.362], [8.762, 4.28, 15.626], [5.411, 6.188, 14.842], [0.677, 2.097, 16.438], [8.954, 2.59, 12.05], [0.023, 2.322, 19.637], [2.66, 5.514, 13.38], [9.576, 0.863, 16.241], [0.046, 4.66, 14.969], [1.431, 9.634, 14.45], [7.909, 7.813, 18.179], [10.224, 0.008, 14.575], [3.059, 3.07, 12.703], [5.33, 9.582, 16.294], [3.946, 0.534, 16.376], [4.214, 4.39, 15.911], [1.266, 6.132, 14.656], [9.041, 7.781, 16.234], [2.748, 7.704, 18.282], [2.473, 9.535, 16.164], [4.156, 7.67, 15.991], [3.892, 2.312, 15.775], [8.272, 2.416, 16.086]]}, "structure_after_r2SCAN": {"cell_angstrom": [10.5, 10.5, 29.0], "elements": "O O O Si O O Si O O Si Si Si O O Si Si O Si O Si O Si Si Si O O Si O Si O O O Si Si O O Si O O Si O O Si O O O O O O O O O O Si O Si Si O O Si O O O O O O O O Si O O O O Hf Hf O O O O O O O O Hf Hf O O Hf O O O Hf O O O O Hf Hf O O O O Hf O Hf O O O Hf O Hf Hf O O O O O Hf Hf Hf O O O Hf Hf O O Hf O Hf O O O Hf O Hf O O O O Hf O Hf O Sn O O O O O Sn O Sn O O O O Sn Ca Sn Sn O O Ca O O", "tags": "0110111100111100010000100000110111010111101111010000110011100111100010102121122122212112121111111122221112222122121112211221221112222211211222111111111111111111111111", "positions_angstrom": [[9.99, 1.163, 5.376], [7.06, 1.115, 11.041], [0.914, 8.512, 17.772], [6.334, 0.602, 7.166], [10.314, 8.269, 9.348], [6.762, 7.019, 12.312], [6.973, 6.906, 13.943], [1.897, 9.803, 11.51], [8.33, 4.993, 7.869], [7.31, 4.896, 9.133], [10.53, 1.849, 9.253], [4.318, 8.852, 9.741], [9.055, 1.441, 9.711], [0.449, 3.095, 10.188], [10.016, 8.405, 7.757], [2.273, 7.023, 6.986], [2.165, 5.665, 6.088], [7.646, 7.323, 11.014], [5.89, 4.426, 8.452], [10.462, 2.546, 6.165], [2.137, 4.033, 8.158], [7.879, 7.685, 5.943], [2.441, 4.732, 12.214], [8.198, 4.75, 6.252], [9.816, 9.944, 7.256], [5.176, 10.099, 6.614], [4.969, 8.501, 6.836], [7.59, 0.715, 6.148], [8.165, 2.278, 10.781], [7.12, 6.331, 9.824], [8.616, 7.689, 7.38], [3.216, 0.937, 13.65], [0.205, 3.036, 11.803], [10.518, 7.05, 10.408], [2.608, 6.528, 8.511], [7.684, 3.701, 10.176], [9.007, 10.452, 5.931], [0.836, 4.414, 12.326], [2.776, 4.987, 10.64], [6.844, 10.243, 10.146], [3.249, 1.398, 10.915], [3.49, 7.952, 6.392], [2.422, 8.305, 11.856], [9.183, 6.865, 11.266], [7.892, 8.219, 14.249], [1.186, 1.869, 12.351], [8.546, 9.016, 5.179], [1.17, 7.341, 11.533], [6.987, 0.029, 8.531], [0.841, 7.789, 7.035], [8.214, 6.169, 5.409], [1.482, 3.083, 5.805], [3.696, 7.918, 10.936], [2.82, 1.906, 12.411], [6.249, 7.796, 6.098], [5.566, 3.624, 7.053], [1.977, 5.228, 9.261], [7.683, 8.899, 10.544], [1.045, 0.65, 9.451], [2.477, 4.132, 6.573], [10.492, 2.224, 7.748], [7.623, 5.475, 14.35], [5.329, 9.832, 10.509], [3.126, 9.802, 9.19], [0.443, 8.569, 14.844], [5.664, 2.043, 7.366], [4.088, 3.887, 6.425], [4.992, 8.235, 8.425], [2.344, 10.731, 10.243], [6.736, 4.058, 6.005], [0.448, 5.71, 9.599], [9.41, 3.754, 5.822], [4.609, 1.581, 21.442], [9.934, 1.414, 19.353], [3.197, 6.838, 21.927], [5.966, 6.854, 19.534], [3.466, 10.375, 19.794], [9.818, 3.339, 23.407], [9.82, 10.335, 23.408], [3.449, 6.814, 19.78], [2.082, 1.588, 21.642], [7.333, 5.09, 21.642], [1.76, 10.339, 23.454], [7.44, 6.866, 18.074], [11.114, 1.588, 23.034], [0.965, 5.28, 17.686], [6.154, 8.442, 17.52], [3.198, 10.338, 21.928], [10.863, 0.812, 17.52], [9.819, 6.84, 23.41], [8.75, 10.29, 19.876], [10.178, 4.997, 19.308], [6.233, 5.139, 17.608], [8.709, 3.322, 19.79], [8.668, 6.872, 19.675], [2.773, 6.881, 16.025], [4.906, 8.633, 19.338], [7.395, 3.342, 18.124], [9.861, 8.582, 21.45], [4.568, 10.336, 23.4], [9.862, 1.583, 21.451], [1.759, 3.339, 23.455], [2.076, 10.212, 18.163], [8.434, 10.576, 15.83], [2.156, 6.883, 18.157], [7.334, 1.59, 21.642], [4.608, 5.085, 21.444], [2.08, 5.088, 21.639], [5.861, 8.588, 23.029], [0.691, 6.817, 19.624], [8.449, 10.339, 21.935], [3.196, 3.339, 21.927], [5.816, 1.953, 17.464], [7.007, 3.338, 23.456], [3.488, 5.128, 17.783], [8.821, 6.847, 16.432], [0.778, 10.297, 19.713], [5.861, 1.587, 23.028], [11.114, 5.087, 23.033], [2.045, 3.528, 17.522], [3.462, 3.375, 19.743], [2.083, 8.587, 21.641], [7.334, 8.59, 21.644], [4.812, 5.093, 19.33], [5.861, 5.088, 23.028], [7.008, 6.838, 23.456], [8.38, 1.54, 17.944], [6.976, 10.464, 17.405], [5.918, 10.453, 19.17], [8.448, 3.339, 21.934], [4.566, 3.336, 23.398], [4.568, 6.839, 23.399], [1.761, 6.837, 23.454], [11.113, 8.587, 23.033], [3.166, 1.554, 17.859], [10.018, 8.626, 19.345], [4.61, 8.584, 21.443], [5.999, 3.369, 19.581], [2.579, 8.49, 13.494], [9.858, 5.086, 21.451], [8.448, 6.839, 21.936], [7.008, 10.34, 23.455], [4.678, 1.711, 19.345], [8.779, 4.891, 17.814], [9.084, 5.013, 15.618], [5.548, 6.951, 14.684], [0.628, 3.154, 16.145], [9.14, 2.676, 12.047], [0.69, 3.159, 19.085], [2.791, 5.898, 13.253], [9.772, 1.666, 16.022], [0.089, 5.593, 14.561], [1.658, 10.232, 14.337], [8.602, 8.876, 17.763], [10.56, 0.776, 14.415], [3.327, 3.419, 12.627], [5.558, 10.506, 15.868], [4.205, 1.406, 16.024], [4.631, 5.19, 15.746], [1.54, 6.834, 14.534], [9.117, 8.689, 15.706], [3.49, 8.621, 17.931], [2.737, 10.332, 15.994], [4.472, 8.529, 15.787], [3.454, 3.219, 15.882], [8.37, 3.157, 15.876]]}, "run_times": ["melt and quench of 2 cells with the learned potential PET-MAD, 64 runs (166 atoms): 2,030 to 5,473 s each on 4 vCPUs (AMD EPYC, Intel Xeon).", "r²SCAN relaxation, 126 runs (166 atoms): 122 to 878 s each on 16 vCPUs (AMD EPYC, Intel Xeon).", "HSE06 single point, 4 runs (166 atoms): 543 to 712 s each on 16 vCPUs (AMD EPYC, Intel Xeon)."]}